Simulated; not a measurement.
{"formula": "WMoSe4", "space_group": "P-3m1", "property": "lattice thermal conductivity", "of": {"temperature_K": 600}, "method": {"name": "the phonons' Boltzmann equation with three-phonon, four-phonon and isotope scattering, and wave-like tunnelling between branches, on forces from r²SCAN+rVV10", "program": "The DFT code, phono3py 4.13 and FourPhonon 1.3, with our own scripts for the force constants", "known_error": "In our test of r²SCAN+rVV10 near 300 K on 14 crystals of layers or chains, and none of molecules, it was typically a factor of 1.4 from the measured value, and mostly too high."}, "notes": ["W and Mo are ordered here on sites with like surroundings, over which a real sample may mix them at random. The conductivity is the ordered model's. Scattering by disorder is left out, so the disordered alloy's may be several times lower, above all where it mixes unlike masses.", "The conductivity is a mean over directions, for the perfect lattice as it is at 0 K, whether or not that survives to this temperature.", "The force constants were fitted to the forces in 90 randomly displaced supercells, with Born charges found by perturbation theory with r²SCAN.", "Across weak bonds the value is the least sure: in three layered crystals, other random supercells moved it by 11 to 24%, and the ratio of the best direction to the worst by up to 37%.", "The strongest bonds set the cubic forces' share, which says little of a loosely held atom.", "The carriers' medians are weighted by the heat that each mode carries, and that of the free path needn't be the product of the other two. These medians follow whichever modes still carry the heat, so more scattering can raise them.", "The carriers' speed along a direction is only its part that way, and the figures that name no direction are of the mean.", "Branches are counted from the lowest at each wavevector.", "The phonons' mesh has 675 wavevectors, and a listed mode's share of the heat is that of all its equivalent wavevectors together. The modes nearest Γ also stand for the longer waves that the mesh misses, so their shares, and those of the lowest frequencies, depend on the mesh.", "The grains' walls are taken to scatter every phonon.", "Wavevectors q are in the reciprocal axes of the conventional cell.", "The values leave out spin–orbit coupling."], "caution": "Some of these results are doubtful; see the notes after them.", "values": {"conductivity_W_per_m_K": 17, "conductivity_by_axis_W_per_m_K": {"a": 26, "b": 26, "c": 0.73}, "isotopically_pure_conductivity_W_per_m_K": 18, "conductivity_in_100_nm_grains_W_per_m_K": 9.9, "lattice_thermal_diffusivity_mm2_per_s": 8.8, "isochoric_heat_capacity_MJ_per_m3_K": 1.96, "heat_carriers": {"median_free_path_nm": 64, "median_speed_km_per_s": 2.7, "median_lifetime_ps": 21, "percent_of_heat_capacity_that_carries_half_the_heat": 3.5}, "heat_carriers_along_the_best_direction": {"median_speed_km_per_s": 2.4, "median_lifetime_ps": 21, "percent_of_heat_capacity_that_carries_half_the_heat": 2.1}, "heat_carriers_along_the_worst_direction": {"median_speed_km_per_s": 1.5, "median_lifetime_ps": 84, "percent_of_heat_capacity_that_carries_half_the_heat": 0.03}, "frequency_below_which_heat_is_carried_cm-1": {"50%": 70, "90%": 120}, "percent_of_heat_by_frequency_cm-1": {"0 to 20": 3, "20 to 40": 15, "40 to 60": 19, "60 to 80": 24, "80 to 100": 19, "100 to 120": 11, "120 to 140": 6, "over 140": 4}, "percent_of_heat_by_branch": {"1": 10, "2": 8, "3": 8, "4": 7, "5": 7, "6": 7, "7 to 36": 54}, "modes_that_carry_the_most_heat": [{"branch": 8, "at": "q = (1/15, 0, 0)", "equivalent_wavevectors": 6, "frequency_cm-1": 37, "speed_km_per_s": 4.3, "lifetime_ps": 56, "percent_of_heat": 2.2}, {"branch": 9, "at": "q = (1/15, 1/15, 1/3)", "equivalent_wavevectors": 12, "frequency_cm-1": 61, "speed_km_per_s": 4.0, "lifetime_ps": 34, "percent_of_heat": 1.6}, {"branch": 8, "at": "q = (0, 1/15, 1/3)", "equivalent_wavevectors": 6, "frequency_cm-1": 37, "speed_km_per_s": 3.9, "lifetime_ps": 49, "percent_of_heat": 1.4}, {"branch": 8, "at": "q = (1/15, 0, 1/3)", "equivalent_wavevectors": 6, "frequency_cm-1": 37, "speed_km_per_s": 3.8, "lifetime_ps": 51, "percent_of_heat": 1.3}, {"branch": 10, "at": "q = (1/15, 1/15, 1/3)", "equivalent_wavevectors": 12, "frequency_cm-1": 62, "speed_km_per_s": 3.8, "lifetime_ps": 36, "percent_of_heat": 1.2}, {"branch": 1, "at": "q = (1/15, 0, 0)", "equivalent_wavevectors": 6, "frequency_cm-1": 14, "speed_km_per_s": 2.0, "lifetime_ps": 76, "percent_of_heat": 1.1}, {"branch": 11, "at": "q = (1/15, 0, 0)", "equivalent_wavevectors": 6, "frequency_cm-1": 43, "speed_km_per_s": 3.9, "lifetime_ps": 41, "percent_of_heat": 0.9}, {"branch": 2, "at": "q = (1/15, 0, 0)", "equivalent_wavevectors": 6, "frequency_cm-1": 24, "speed_km_per_s": 2.9, "lifetime_ps": 52, "percent_of_heat": 0.9}], "heat_capacity_weighted_anharmonic_linewidth_percent_of_frequency": 0.56, "cubic_forces_at_classical_thermal_displacements_percent_of_harmonic": 18, "four_phonon_percent_of_heat_carrying_phonons_scattering": 4, "tunnelling_percent_of_conductivity": 0}, "structure": {"cell": {"a": 3.303, "c": 26.241}, "sites": [["W", "2d", "1/3", "2/3", 0.1252], ["Mo", "2d", "1/3", "2/3", 0.6247], ["Se", "2d", "1/3", "2/3", 0.3121], ["Se", "2d", "1/3", "2/3", 0.4384], ["Se", "2d", "1/3", "2/3", 0.8113], ["Se", "2d", "1/3", "2/3", 0.9382]], "relaxed_in": "r²SCAN+rVV10", "starting_structure": "a calculated one from the Alexandria database"}, "ground_state": {"method": "r²SCAN+rVV10", "program": "dft", "energy_above_hull_meV_per_atom": 1, "magnetic_order": "none"}, "notes_on_the_results": {"notes": ["The conductivity would be 6% higher without four-phonon scattering, and 17% lower in the relaxation-time approximation.", "Our own correction for the longest sound waves, which phono3py's mesh samples poorly, gives 5% of the conductivity.", "In its harmonic spectrum, by frozen waves, a mode at Γ or on the zone's boundary is too soft, beside the calculation's noise, to be sure of its frequency or that it's real.", "The remaining notes are on the crystal's structure and ground state.", "At its size, the gap in r²SCAN+rVV10 is typically 20 to 40% too narrow, by our tests, and can be under half the real one."]}, "run_times": {"this_property": ["Drawing of randomly displaced supercells: 1 s on 4 vCPUs (Intel Xeon).", "r²SCAN+rVV10 single point, 94 runs: from 10 s (36 atoms, 9 k-points) to 38 s (60 atoms, 12 k-points) on 16 vCPUs (AMD EPYC), summing to 31 min.", "r²SCAN DFPT permittivity and Born charges with their ground state (12 atoms, 144 k-points, 144-point k-mesh for the density and further k-points of its own for the field's response): 42 s on 16 vCPUs (AMD EPYC).", "phono3py and FourPhonon, phonon Boltzmann transport with three-phonon scattering and randomly sampled four-phonon processes, after a fit of force constants to given forces (12 atoms, 675 three-phonon q-points): 5.9 min on 16 vCPUs (AMD EPYC).", "Together these used 10 vCPU-hours."]}}